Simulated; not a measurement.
{"formula": "C16H32N2O9", "space_group": "C2", "property": "orbital make-up of the electronic states", "method": {"name": "r²SCAN+rVV10, with Löwdin's projections of the states", "program": "our DFT code", "known_error": "In our tests on 61 crystals, our DFT code and VASP agreed within 0.05 eV on a centre and 1 point on a share nine times in ten, but another choice of orbitals often changes a share by 10 to 60% of itself, and typically moves a centre by 0.1 eV, or by 0.3 for an early metal's d and 0.7 for a metal's p."}, "notes": ["Our DFT code projects the states on free atoms' orbitals, made orthogonal by Löwdin's method, and our own script averages over energy, so counts and shares are approximate.", "A shell's centre is the mean energy of the middle 80% of its filled states, over all its element's atoms, and its marks are the means around their 10% and 90% points. Its count includes its share of the bonds, so a formally empty shell has one too.", "What a shell has below the lowest energy that is counted, as in the 2s bands of N, O and F, is left out, so its count can be short.", "Energies are from the valence-band top, and states are counted down to −12 eV. A shell may have gaps between its marks, so its centre is a mean and needn't be a level. Weight in a distant band can pull a mark far out, and the centre too.", "The shares of the highest filled and the lowest empty state are means over any states that are degenerate with them. Those within 0.3 eV can differ, since a flatter band nearby can outweigh that state.", "The rest of the states lies in shells that aren't named, such as most elements' outer s, or in no orbital, as between the atoms.", "The remaining notes are on the crystal's structure and ground state.", "In a crystal of molecules, the gap in r²SCAN+rVV10 was typically 35 to 45% narrower than by G₀W₀ in our tests."], "structure": {"cell": {"a": 12.199, "b": 7.221, "c": 9.414, "beta": 94.18}, "sites": [["C", "4c", 0.0188, 0, 0.2016], ["C", "4c", 0.0562, 0.3655, 0.3364], ["C", "4c", 0.115, 0.1198, 0.1652], ["C", "4c", 0.1201, 0.5338, 0.3922], ["C", "4c", 0.1999, 0.723, 0.8035], ["C", "4c", 0.2271, 0.0585, 0.2316], ["C", "4c", 0.2254, 0.3879, 0.2201], ["C", "4c", 0.2376, 0.4762, 0.3687], ["H", "4c", 0.0313, 0.3914, 0.689], ["H", "4c", 0.0241, 0.8712, 0.1404], ["H", "4c", 0.0379, 0.4351, 0.0759], ["H", "4c", 0.0478, 1.0132, 0.6182], ["H", "4c", 0.0584, 0.0675, 0.836], ["H", "4c", 0.0657, 0.2535, 0.414], ["H", "4c", 0.0983, 0.6583, 0.3302], ["H", "4c", 0.1074, 0.564, 0.5033], ["H", "4c", 0.1183, 0.1124, 0.0489], ["H", "4c", 0.1098, 0.639, 0.9591], ["H", "4c", 0.1238, 0.7294, 0.7344], ["H", "4c", 0.2045, 0.2154, 0.6907], ["H", "4c", 0.2224, 0.0508, 0.3472], ["H", "4c", 0.2308, 0.8489, 0.0919], ["H", "4c", 0.2379, 0.4946, 0.1399], ["H", "4c", 0.2347, 0.8716, 0.5522], ["O", "2a", 0, 0.5183, 0], ["O", "4c", 0.0181, 0.9562, 0.3481], ["O", "4c", 0.1752, 0.719, 0.9487], ["O", "4c", 0.1834, 0.1202, 0.6187], ["O", "4c", 0.2347, 0.3852, 0.8145], ["N", "4c", 0.1092, 0.3179, 0.2032]], "relaxed_in": "r²SCAN+rVV10", "starting_structure": "a measured one from the Crystallography Open Database"}, "values": {"filled_shells": {"C 2p": {"electrons_per_atom": 2.7, "centre_eV": -5.34, "lower_mark_eV": -9.0, "upper_mark_eV": -2.0}, "H 1s": {"electrons_per_atom": 0.6, "centre_eV": -5.67, "lower_mark_eV": -9.9, "upper_mark_eV": -2.1}, "O 2p": {"electrons_per_atom": 4.8, "centre_eV": -4.13, "lower_mark_eV": -8.6, "upper_mark_eV": -1.1}, "N 2p": {"electrons_per_atom": 3.5, "centre_eV": -4.05, "lower_mark_eV": -9.2, "upper_mark_eV": -0.1}}, "shares_within_0.3_eV_of_the_valence_band_top_percent": {"N 2p": 46, "O 2p": 18, "C 2p": 16, "H 1s": 14, "the rest": 6}, "shares_within_0.3_eV_of_the_conduction_band_bottom_percent": {"H 1s": 42, "C 2p": 22, "O 2p": 3, "N 2p": 1, "the rest": 32}, "shares_of_the_highest_filled_state_percent": {"N 2p": 49, "O 2p": 16, "C 2p": 16, "H 1s": 13, "the rest": 6}, "shares_of_the_lowest_empty_state_percent": {"H 1s": 40, "C 2p": 20, "O 2p": 3, "the rest": 36}}, "ground_state": {"method": "r²SCAN+rVV10", "program": "our DFT code", "energy_above_hull_meV_per_atom": 165, "magnetic_order": "none"}, "run_times": {"this_property": ["Our DFT code, r²SCAN+rVV10 single point with density of states (59 atoms, 48 k-points, 486-point k-mesh for the density of states): 1.9 min on 16 vCPUs (Intel Xeon)."]}}